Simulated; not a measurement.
{"formula": "Mn5O9F", "space_group": "P1", "property": "refractive index and optical absorption", "method": {"name": "r²SCAN+U+rVV10 by independent particles, moved to HSE06's gap, without excitons, local fields, phonons or spin–orbit coupling", "program": "dft", "known_error": "We have no test on magnets, and in our tests on 54 other crystals with direct gaps over 1.2 eV, it missed the refractive index measured below the gap by 3% on average."}, "notes": ["The onsets share the error of HSE06's gap. In our tests on 44 magnetic insulators of 3d metals, HSE06 missed the measured gap, mostly an edge of absorption, by 0.7 eV on average, and was usually too wide.", "Coordinates of k are in the reciprocal axes of the conventional cell.", "The remaining notes are on the crystal's structure and ground state.", "In our tests on oxides, the gap in r²SCAN with a U missed measured ones by 0.5 eV on average, and was about as often too wide as too narrow.", "r²SCAN+U+rVV10 can choose the wrong magnetic order, or give one to a crystal that really has none."], "caution": "Some of these results are doubtful; see the notes after them.", "structure": {"cell": {"a": 4.676, "b": 5.007, "c": 7.682, "alpha": 71.97, "beta": 70.06, "gamma": 79.68}, "sites": [["Mn", "1a", 0, 0, 0], ["Mn", "1a", 0.0001, 0.415, 0.2083], ["Mn", "1a", 0.978, 0.7953, 0.4211], ["Mn", "1a", 0.9912, 0.1969, 0.6113], ["Mn", "1a", 0.9964, 0.5902, 0.8116], ["O", "1a", 0.2009, 0.8408, 0.5757], ["O", "1a", 0.2033, 0.4463, 0.3755], ["O", "1a", 0.2137, 0.243, 0.767], ["O", "1a", 0.216, 0.655, 0.9678], ["O", "1a", 0.7642, 0.5153, 0.6809], ["O", "1a", 0.7825, 0.942, 0.8567], ["O", "1a", 0.7891, 0.1598, 0.4416], ["O", "1a", 0.7928, 0.3446, 0.0533], ["O", "1a", 0.7916, 0.7558, 0.2417], ["F", "1a", 0.2488, 0.0773, 0.1399]], "relaxed_in": "r²SCAN+U+rVV10 (U = 1.7 eV on Mn)", "starting_structure": "a calculated one from the Materials Project"}, "values": {"refractive_index_at_long_wavelengths": 2.41, "electronic_permittivity": 5.79, "refractive_index_at_589_nm": 2.61, "refractive_index_at_589_nm_by_polarisation": {"perpendicular to the bc plane": 2.18, "at 31° from b": 2.74, "at 49° from c": 2.87}, "birefringence_at_long_wavelengths": 0.515, "birefringence_at_589_nm": 0.688, "abbe_number": null, "onset_of_direct_absorption_at_1_per_μm_eV": 2.31, "onset_above_band_gap_eV": 0.13, "onset_of_direct_absorption_at_10_per_μm_eV": 2.9, "direct_absorption_at_589_nm_per_μm": 0, "efficiency_of_an_ideal_solar_cell_0.5_μm_thick_by_direct_absorption_percent": 14.9}, "ground_state": {"method": "r²SCAN+U+rVV10", "program": "dft", "energy_above_hull_meV_per_atom": 124, "magnetic_order": "ferromagnetic", "kind_of_order_is_decided_in_this_method": false}, "notes_on_the_results": {"notes": ["Every transition is moved up by 1.30 eV, which makes the least direct gap 2.31 eV, as in HSE06. The band gap in HSE06 is 2.18 eV, and without phonons nothing is absorbed between the two.", "The transition across r²SCAN+U+rVV10's least direct gap, at a point near k = (0.35, 0.35, 0.75), is weak: its Kane energy 2|p|²/m is 0.07 eV, as a mean over polarisations. No transition at that point up to 3.0 eV higher has a mean Kane energy of 1 eV.", "Some polarisation reaches 1 per μm at 2.31 eV, and at 2.43 eV all of them do, a spread of 0.12 eV. The first polarisation lies at 32° from c and the last at 7° from a, 88° apart.", "Up to 9 eV, the mean ε₂, smoothed by 0.1 eV, has peaks of 1.4 at 2.9 eV and 8.2 at 5.4 eV.", "The mean index rises by 0.0705 from 656 to 486 nm, for an Abbe number of 22.9, which doesn't count, since the crystal absorbs at or near those wavelengths.", "Sunlight (AM1.5G) offers 11.0 mA/cm² above the band gap of 2.18 eV, of which a film 500 nm thick on a mirror, with no reflection at its front, absorbs 8.6 by direct transitions. With only the radiative loss of a perfect absorber with that gap, a film's efficiency would be 14.9%. That is as uncertain as the absorption near the edge.", "The shift exceeds the gap that it corrects, so the strength of the absorption near the edge is uncertain. Where that absorption is strong, the index is uncertain too, even at long wavelengths. In a magnet one shift for all transitions is crude, and those within an ion's own shell, which colour many such crystals, are missing. Local fields would lower the index and the absorption most for light polarised perpendicular to its layers. In our tests on four layered semiconductors, that index less the one within the layers was 0.2 to 0.6 too high, so a large birefringence may be half the real one, and a small one many times too small or of the wrong sign.", "The remaining notes are on the crystal's structure and ground state.", "The magnetic order is undecided, since the lowest states are too close to rank with confidence.", "The gap depends on the order: in r²SCAN+U+rVV10 and on the same k-points, another state, with opposed spins and no net moment, has a gap that is 0.28 eV wider."]}, "run_times": {"this_property": ["HSE06 single point with band energies (15 atoms, 60 k-points, bands at 9 k-points, spin-polarised): 72 s on 16 vCPUs (AMD EPYC).", "r²SCAN+U+rVV10 single point with independent-particle optics (15 atoms, 320 k-points, 140 bands, k·p interpolation between the k-points, spin-polarised): 2.8 min on 16 vCPUs (AMD EPYC).", "r²SCAN+U+rVV10 single point with independent-particle optics (15 atoms, 320 k-points, 1 k-point for the optics, 44 empty bands, spin-polarised): 1.9 min on 16 vCPUs (AMD EPYC).", "Together these used 94 vCPU-minutes."]}}